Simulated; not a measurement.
{"formula": "CsKNaSb", "space_group": "P-3m1", "property": "lattice thermal conductivity", "of": {"temperature_K": 300}, "method": {"name": "the phonons' Boltzmann equation with three-phonon, four-phonon and isotope scattering, and wave-like tunnelling between branches, on forces from r²SCAN+rVV10", "program": "The DFT code, phono3py 4.13 and FourPhonon 1.3, with our own scripts for the force constants", "known_error": "In our test of r²SCAN near 300 K on 44 crystals that are bonded in three dimensions, it lay typically 13% above single crystals' measured values and 50% above polycrystals', and one in ten was off by a factor of 2."}, "notes": ["Cs and K are ordered here on sites with like surroundings, over which a real sample may mix them at random. The conductivity is the ordered model's. Scattering by disorder is left out, so the disordered alloy's may be several times lower, above all where it mixes unlike masses.", "The conductivity is a mean over directions, for the perfect lattice as it is at 0 K, whether or not that survives to this temperature.", "The force constants were fitted to the forces in 108 randomly displaced supercells, with Born charges found by perturbation theory with r²SCAN.", "The strongest bonds set the cubic forces' share, which says little of a loosely held atom.", "The carriers' medians are weighted by the heat that each mode carries, and that of the free path needn't be the product of the other two. These medians follow whichever modes still carry the heat, so more scattering can raise them.", "Branches are counted from the lowest at each wavevector.", "The phonons' mesh has 1,183 wavevectors, and a listed mode's share of the heat is that of all its equivalent wavevectors together. The modes nearest Γ also stand for the longer waves that the mesh misses, so their shares, and those of the lowest frequencies, depend on the mesh.", "Tunnelling between branches is in the conductivity, and is left out of the shares of the heat and of the medians.", "Wavevectors q are in the reciprocal axes of the conventional cell.", "The values leave out spin–orbit coupling.", "The remaining notes are on the crystal's structure and ground state.", "Without spin–orbit coupling, a narrow gap in r²SCAN+rVV10 of a compound of Sb, Te, Hg or Tl can be too wide as well as too narrow.", "With spin–orbit coupling a gap in r²SCAN+rVV10 is usually too narrow, so it needn't be nearer the real one than the gap without."], "values": {"conductivity_W_per_m_K": 0.73, "conductivity_by_axis_W_per_m_K": {"a": 0.82, "b": 0.82, "c": 0.55}, "isotopically_pure_conductivity_W_per_m_K": 0.73, "conductivity_in_100_nm_grains_W_per_m_K": 0.58, "conductivity_by_axis_within_one_100_nm_grain_W_per_m_K": {"a": 0.66, "b": 0.66, "c": 0.43}, "frequency_below_which_heat_is_carried_in_100_nm_grains_cm-1": {"50%": 33, "90%": 78}, "percent_of_heat_by_the_lowest_three_branches_in_100_nm_grains": 54, "lattice_thermal_diffusivity_mm2_per_s": 0.73, "isochoric_heat_capacity_MJ_per_m3_K": 1.0, "heat_carriers": {"median_free_path_nm": 15, "median_speed_km_per_s": 1.5, "median_lifetime_ps": 9.2, "percent_of_heat_capacity_that_carries_half_the_heat": 1.2}, "frequency_below_which_heat_is_carried_cm-1": {"50%": 26, "90%": 70}, "percent_of_heat_by_frequency_cm-1": {"0 to 10": 8, "10 to 20": 32, "20 to 30": 16, "30 to 40": 11, "40 to 50": 10, "50 to 60": 8, "60 to 70": 6, "70 to 80": 3, "80 to 90": 2, "90 to 100": 2, "over 100": 3}, "percent_of_heat_by_branch": {"1": 19, "2": 20, "3": 24, "4": 8, "5": 9, "6": 5, "7 to 24": 16}, "modes_that_carry_the_most_heat": [{"branch": 3, "at": "q = (1/13, 0, 0)", "equivalent_wavevectors": 6, "frequency_cm-1": 16, "speed_km_per_s": 2.9, "lifetime_ps": 44, "percent_of_heat": 7.2}, {"branch": 1, "at": "q = (1/13, 0, 0)", "equivalent_wavevectors": 6, "frequency_cm-1": 8, "speed_km_per_s": 1.6, "lifetime_ps": 64, "percent_of_heat": 3.2}, {"branch": 3, "at": "q = (1/13, 0, 1/7)", "equivalent_wavevectors": 6, "frequency_cm-1": 19, "speed_km_per_s": 2.8, "lifetime_ps": 26, "percent_of_heat": 3.0}, {"branch": 3, "at": "q = (0, 1/13, 1/7)", "equivalent_wavevectors": 6, "frequency_cm-1": 19, "speed_km_per_s": 2.8, "lifetime_ps": 24, "percent_of_heat": 2.9}, {"branch": 2, "at": "q = (1/13, 0, 0)", "equivalent_wavevectors": 6, "frequency_cm-1": 9, "speed_km_per_s": 1.8, "lifetime_ps": 33, "percent_of_heat": 1.9}, {"branch": 2, "at": "q = (0, 1/13, 1/7)", "equivalent_wavevectors": 6, "frequency_cm-1": 11, "speed_km_per_s": 1.7, "lifetime_ps": 44, "percent_of_heat": 1.9}, {"branch": 2, "at": "q = (1/13, 1/13, 1/7)", "equivalent_wavevectors": 12, "frequency_cm-1": 17, "speed_km_per_s": 1.7, "lifetime_ps": 22, "percent_of_heat": 1.6}, {"branch": 1, "at": "q = (0, 1/13, 1/7)", "equivalent_wavevectors": 6, "frequency_cm-1": 11, "speed_km_per_s": 1.6, "lifetime_ps": 39, "percent_of_heat": 1.6}], "heat_capacity_weighted_anharmonic_linewidth_percent_of_frequency": 3.5, "cubic_forces_at_classical_thermal_displacements_percent_of_harmonic": 25, "four_phonon_percent_of_heat_carrying_phonons_scattering": 11, "tunnelling_percent_of_conductivity": 10}, "structure": {"cell": {"a": 5.665, "c": 11.687}, "sites": [["Cs", "2d", "1/3", "2/3", 0.0915], ["K", "2d", "1/3", "2/3", 0.4187], ["Na", "2c", 0, 0, 0.279], ["Sb", "2d", "1/3", "2/3", 0.7304]], "relaxed_in": "r²SCAN+rVV10", "starting_structure": "a calculated one from the Open Quantum Materials Database"}, "ground_state": {"method": "r²SCAN+rVV10", "program": "dft", "energy_above_hull_meV_per_atom": 11, "magnetic_order": "none"}, "notes_on_the_results": {"notes": ["The conductivity would be 12% higher without four-phonon scattering, and 2% lower in the relaxation-time approximation.", "Our own correction for the longest sound waves, which phono3py's mesh samples poorly, gives 11% of the conductivity.", "The grains' walls are taken to scatter every phonon. The conductivity in grains includes 0.08 W/(m K) of tunnelling, which was calculated again with the walls' scattering added to the modes' widths. The values by axis within one grain include tunnelling.", "Tunnelling isn't calculated again for the mean values without four-phonon scattering and with one isotope of each element, but is held at 0.08 W/(m K).", "By the fitted force constants, the lowest optical mode at Γ is 38 cm⁻¹, moving the atoms mostly perpendicular to c, with 53% of its kinetic energy on Sb and 34% on Cs; and the lowest mode of the waves that double the cell, at A, is 21 cm⁻¹, moving the atoms mostly perpendicular to c, with 59% of its kinetic energy on Cs and 33% on Sb. Under 40 cm⁻¹ the fit can be off by tens of cm⁻¹, and can hide a weak instability. A mode can be low because its atoms are heavy, so these shares needn't show which atom is held most loosely.", "A separate calculation of its harmonic spectrum, by frozen waves, found no imaginary mode at its own wavevectors."]}, "run_times": {"this_property": ["Drawing of randomly displaced supercells: 2 s on 4 vCPUs (Intel Xeon).", "r²SCAN+rVV10 single point, 112 runs: from 6 s (32 atoms, 6 k-points) to 45 s (40 atoms, 2×2×2 k-mesh) on 16 vCPUs, summing to 25 min.", "r²SCAN DFPT permittivity and Born charges with their ground state (8 atoms, 72 k-points, further k-points of its own for the field's response): 25 s on 16 vCPUs (AMD EPYC).", "phono3py and FourPhonon, phonon Boltzmann transport with three-phonon scattering and randomly sampled four-phonon processes, after a fit of force constants to given forces (8 atoms, 1,183 three-phonon q-points): 2.9 min on 16 vCPUs (AMD EPYC).", "Together these used 7.5 vCPU-hours."]}}